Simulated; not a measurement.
{"formula": "Nb3Au2", "space_group": "I4/mmm", "property": "relaxed structure and formation energy", "method": {"name": "r²SCAN", "program": "our DFT code", "known_error": "On alloys and other crystals with few anions or none in our tests, it missed measured formation enthalpies by 0.05 eV per atom and volumes by 1.5% on average. Its competing phases and elements may have used any of our builds. Put on one zero, their energies agreed within 0.13 meV per atom in nine of ten, but about one magnetic run in fifty ended in another state."}, "notes": ["A learned potential took the relaxation's first steps, and DFT finished it. No distortion of lower symmetry was looked for, except any that an order of spins or orbitals brings, so the crystal may be unstable against one.", "The values with spin–orbit coupling rest on a further run, with no atom moved. All the others leave it out. In our tests on six compounds, our DFT code and VASP differed by 0.01 eV per atom on average in the coupling's effect on the formation energy.", "The hull is built from a list of measured and predicted phases of these elements, in the same method. Most of those were relaxed by a learned potential and then loosely by DFT, which in a few left the potential's cell as it was.", "In our tests the cohesive energies of 22 transition metals missed by 0.4 eV per atom on average, and a compound carries its elements' errors in proportion.", "The states at the Fermi level are averaged over about 0.1 eV.", "A label such as Nb1 counts that element's sites, in the structure's order.", "A crystal with this formula and space group has been made, but this one began from another, predicted structure, and needn't have the same arrangement of atoms.", "The formation energy is relative to bcc Nb and fcc Au."], "structure": {"cell": {"a": 2.826, "c": 21.951}, "sites": [["Nb", "2a", 0, 0, 0], ["Nb", "4e", 0, 0, 0.1979], ["Au", "4e", 0, 0, 0.402]], "relaxed_in": "r²SCAN", "before_relaxation": {"source": "a calculated one from the Alexandria database", "space_group": "I4/mmm", "cell": {"a": 2.843, "c": 22.118}, "sites": [["Nb", "2a", 0, 0, 0], ["Nb", "4e", 0, 0, 0.1982], ["Au", "4e", 0, 0, 0.4014]]}}, "values": {"formation_energy_eV_per_atom": -0.137, "energy_above_hull_meV_per_atom": 57, "cohesive_energy_eV_per_atom": 5.36, "band_gap_eV": 0.0, "states_at_fermi_level_per_eV_per_atom": 0.58, "unenhanced_sommerfeld_coefficient_mJ_per_K2_per_mol_of_atoms": 1.37, "density_g_per_cm3": 12.74, "volume_Å3_per_atom": 17.53, "magnetic_order": "none", "formation_energy_with_spin_orbit_eV_per_atom": -0.168, "band_gap_with_spin_orbit_eV": 0.0, "states_at_fermi_level_with_spin_orbit_per_eV_per_atom": 0.59, "dimensions_of_bonding": 3, "is_polar": false, "nearest_neighbours_Å": {"Au–Au": 2.83, "Nb–Nb": 2.83}, "neighbours": {"Nb1": "4 Nb at 2.83 Å and 8 Au at 2.94 Å [cuboctahedron]", "Nb2": "8 Nb (4 at 2.83 and 4 at 3.04 Å) and 4 Au at 2.97 Å [cuboctahedron]", "Au": "4 Au at 2.83 Å and 8 Nb (4 at 2.94 and 4 at 2.97 Å) [cuboctahedron]"}, "lowest_mixture_of_other_formulas": [{"formula": "Nb2Au", "space_group": "Fmmm", "share_of_atoms": 0.8, "formation_energy_eV_per_atom": -0.158, "structure_is_from": "Alexandria"}, {"formula": "NbAu2", "space_group": "P6/mmm", "share_of_atoms": 0.2, "formation_energy_eV_per_atom": -0.168, "structure_is_from": "the Materials Project"}], "energy_above_that_mixture_meV_per_atom": 24}, "measured": ["Measured: volume 17.34 Å³/atom (diffraction)."], "notes_on_the_results": {"notes": ["The crystal lies 57 meV per atom above another structure of this formula, a measured one (COD 1510447) in space group I4/mmm too but with its atoms arranged differently. That structure has a formation energy of −0.193 eV per atom and 17.7 Å³ per atom, and is listed with 5 atoms in its primitive cell. On its own mesh of k-points, that structure's gap is zero in r²SCAN.", "No lower state came from starting with parallel or opposed spins."]}, "run_times": {"relaxation_and_ground_state": ["The learned potential PET-MAD, first guess at the structure, which DFT may not use (5 atoms): 14 s on 4 vCPUs (AMD EPYC).", "Our DFT code, r²SCAN single point, 9 runs: from 5 s (5 atoms, 392 k-points, light settings) to 19 s (10 atoms, 200 k-points, spin-polarised, light settings) on 4 vCPUs (AMD EPYC), summing to 94 s.", "Our DFT code, r²SCAN single point (10 atoms, 196 k-points, spin-polarised, light settings): 8 s on 16 vCPUs (AMD EPYC).", "Our DFT code, r²SCAN relaxation (5 atoms, 484 k-points, 5 steps): 15 s on 4 vCPUs (AMD EPYC).", "Our DFT code, r²SCAN single point with band energies (5 atoms, 484 k-points, bands at 218 k-points): 13 s on 4 vCPUs (AMD EPYC).", "Our DFT code, r²SCAN single point with density of states (5 atoms, 200 k-points, 1,600-point k-mesh for the density of states): 11 s on 4 vCPUs (AMD EPYC).", "Our DFT code, r²SCAN+SOC single point with density of states (5 atoms, 200 k-points, 1,600-point k-mesh for the density of states): 11 s on 16 vCPUs (AMD EPYC).", "Together these used 15 vCPU-minutes."]}}